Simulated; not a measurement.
{"material": "amorphous As₂₉Ge₂₃S₂₄Se₂₄", "nominal_atomic_percent": {"As": 29.0, "Ge": 23.0, "S": 24.0, "Se": 24.0}, "how_its_cells_were_made": "A learned potential (a NEP) cooled 6 melts of about 100 atoms (starting temperature 1200 K) at 0.7 K/ps, under 0.3 GPa, and another, PET-MAD, annealed them. VASP, in r²SCAN+rVV10 without spin, then relaxed each glass's atoms and volume at 0 K. The melts were cooled under a load, which was chosen to bring six trial glasses near their measured densities. So fast a quench leaves more disorder than a real glass has, and the composition may really crystallise or unmix.", "cell": "Number 3 of 6. One cell's values scatter about the glass's.", "atoms_in_the_cell": {"As": 28, "Ge": 22, "S": 23, "Se": 23}, "structure": {"method": "A learned potential's quench, last relaxed in r²SCAN+rVV10 by our DFT code.", "cubic_cell_side_angstrom": 13.737, "positions_angstrom": {"As": [[13.18, 0.47, 0.1], [4.85, 0.54, 5.23], [0.33, 12.8, 3.24], [1.27, 2.58, 9.66], [5.56, 8.55, 8.32], [6.73, 11.19, 1.68], [13.08, 13.06, 8.91], [7.75, 2.36, 5.0], [9.76, 13.28, 3.21], [12.2, 5.69, 11.92], [5.42, 7.58, 11.91], [0.06, 11.94, 0.88], [4.78, 2.97, 2.82], [6.46, 3.98, 0.07], [13.29, 12.29, 11.26], [9.0, 4.06, 0.26], [11.26, 11.05, 11.79], [11.62, 10.84, 1.6], [11.68, 1.36, 9.28], [6.4, 1.09, 3.3], [6.0, 2.14, 6.77], [10.91, 9.51, 9.86], [11.79, 11.95, 3.87], [5.09, 4.38, 6.14], [1.63, 0.18, 9.3], [5.86, 5.14, 11.68], [5.11, 0.74, 9.68], [6.47, 4.33, 4.1]], "Ge": [[6.23, 10.58, 9.63], [7.79, 7.53, 10.27], [6.22, 8.51, 0.32], [10.56, 5.06, 8.79], [12.05, 2.24, 3.61], [7.08, 1.93, 12.56], [2.09, 11.46, 7.03], [7.01, 8.08, 3.8], [0.71, 8.71, 5.32], [8.13, 6.87, 6.84], [9.78, 5.31, 12.02], [1.52, 1.13, 12.39], [13.58, 5.3, 5.13], [2.99, 7.54, 12.41], [9.27, 12.67, 9.05], [4.15, 8.83, 6.33], [0.87, 10.31, 10.49], [0.06, 4.41, 1.29], [3.52, 4.28, 11.63], [1.49, 7.08, 2.24], [12.51, 2.54, 7.23], [4.8, 13.17, 11.85]], "S": [[3.84, 10.96, 5.73], [6.53, 13.63, 13.19], [7.86, 10.01, 0.13], [9.05, 7.41, 12.19], [3.53, 2.94, 9.73], [10.15, 1.71, 2.66], [8.1, 9.82, 10.5], [9.77, 0.88, 8.1], [2.08, 13.7, 7.03], [4.92, 10.97, 11.39], [9.88, 7.14, 8.25], [6.74, 2.08, 10.29], [13.42, 6.72, 1.04], [4.86, 9.9, 1.43], [12.56, 5.16, 9.74], [4.99, 7.53, 4.67], [0.16, 10.73, 6.17], [9.09, 4.21, 10.19], [2.62, 10.73, 9.11], [7.35, 8.96, 7.03], [12.64, 7.48, 5.17], [9.25, 2.02, 13.03], [12.47, 1.1, 5.49]], "Se": [[1.57, 9.27, 3.18], [10.57, 11.03, 7.99], [2.84, 3.02, 13.48], [2.17, 7.65, 6.87], [1.77, 9.55, 12.59], [6.86, 12.6, 8.47], [1.96, 5.41, 3.81], [13.17, 8.74, 9.47], [7.57, 10.36, 3.84], [3.4, 6.74, 0.86], [10.72, 4.03, 6.68], [6.81, 5.13, 7.73], [12.53, 3.6, 13.03], [9.89, 12.4, 0.97], [3.15, 2.01, 4.38], [2.06, 6.01, 10.86], [2.91, 13.05, 13.24], [0.91, 3.53, 7.38], [9.73, 12.83, 11.37], [8.9, 6.83, 4.65], [0.24, 1.38, 2.31], [11.93, 4.55, 3.25], [7.03, 6.83, 1.78]]}}, "density": {"method": "The volume that VASP's r²SCAN+rVV10 gave after the learned potential's quench.", "known_error": "It was about 4% under the measured density in 32 chalcogenide glasses and films.", "g_per_cm3": 4.0}, "thermal_conductivity": {"method": "Calculated by the harmonic theory of Allen and Feldman, in r²SCAN+rVV10 without spin, by our plane-wave PAW DFT code. That relaxed the cell's atoms again at its volume, to 0.003 eV/Å, and found its force constants by perturbation theory, at 300 eV and Γ. They were interpolated to 4×4×4 wavevectors, with the long-ranged forces of the Born charges. A mode's diffusivity sums its couplings to the others by the heat flux, and we gave that sum's delta function a Gaussian's standard deviation of 0.53 meV, which is four spacings of the lower half of the modes. The modes have Bose–Einstein statistics, and the structure is frozen at every temperature. Anharmonicity, the long free paths of sound waves, any electrons' heat and a film's interfaces are left out.", "known_error": "It usually reads low, and it failed its check on changes. For about 35 chalcogenide glasses and films at room temperature, it gave a median of about 0.75 of the measured value, and 0.6 to 1.15 for eight in ten. Most bulk selenides read about 0.7, as did Ge₂Sb₂Te₅, the best-measured film, while one laboratory's films and two Te-rich glasses mostly read high. It followed the changes among bulk Ge–Ga–Se glasses, but among like tellurides it did worse than assuming none. Other temperatures are unchecked, and many such glasses soften or crystallise below 600 K.", "at_300_k_w_per_m_k": 0.16, "along_x_y_and_z_at_300_k_w_per_m_k": [0.156, 0.162, 0.162], "by_temperature_w_per_m_k": {"100 K": 0.14, "150 K": 0.151, "200 K": 0.156, "250 K": 0.158, "300 K": 0.16, "400 K": 0.161, "500 K": 0.162, "600 K": 0.163}}, "dielectric_response": {"method": "Perturbation theory in r²SCAN+rVV10 by our DFT code, on one shifted k-point, with the ions' part from the harmonic modes at Γ. One soft mode can dominate that part in a cell.", "known_error": "These weren't checked against measurements, and defect levels in a quenched cell's gap can inflate them. In 99 chalcogenide cells the electronic constant was a median 6% above that of a method in VASP, and the static one 9%. In this cell, the program warned that the k-points may be too few for this response.", "electronic_dielectric_constant": 7.99, "static_dielectric_constant": 15.4, "mean_born_charges_e": {"As": 0.52, "Ge": 2.53, "S": -1.64, "Se": -1.42}}, "run_times": ["r²SCAN+rVV10 relaxation, perturbation theory with a field and Allen–Feldman sums in our DFT code (96 atoms): 718 s on 16 vCPUs (Intel Xeon)."]}